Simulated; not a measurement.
{"formula": "BaSiF6", "space_group": "R-3m", "property": "point defect", "of": {"defect": "Si vacancy"}, "method": {"name": "r²SCAN supercell at one k-point, searched from several starting structures in PBEsol, corrected for its size, and set against HSE06's band edges", "program": "VASP 6.6.1, with our DFT code for the band edges and the permittivity, and pydefect 0.10.1 for the correction", "known_error": "This sort of defect wasn't checked systematically, but donors' levels deeper than 0.1 eV were 0.4 eV from measured ones on average, and anion vacancies' 0.6 eV; formation energies were 0.5 eV off for Schottky and Frenkel pairs, nearly all in halides, and a like calculation of neutral oxygen vacancies was 0.8 eV off."}, "notes": ["Charges from +2 to −4 were calculated, in a supercell of 64 atoms whose images lie 9.5 Å apart. There, at one mean-value k-point, away from Γ, VASP relaxed 39 defect structures with PBEsol, and then, with r²SCAN, the best at each charge that the defect held. A relaxation stops, often at its first step in the second functional, once it is predicted to gain under 4 meV more in the first or 8 meV in the second, and that gain is counted. One that runs out of steps may have up to 50 meV left. The size correction (after Kumagai and Oba) uses a static permittivity of 7.1 to 7.4 by axis.", "Each charge's spin was chosen at a k-point that splits degenerate levels, and in PBEsol unless another came close there, so a higher one may be the true one. Only the nearest neighbours are listed, so longer bonds may be left out.", "The remaining notes are on the crystal's structure and ground state.", "The gap of a halide in r²SCAN is typically 25 to 35% too narrow, by our tests."], "caution": "Some of these results are doubtful; see the notes after them.", "values": {"stable_charges": null, "transition_levels": null, "formation_energy_with_fermi_level_at_valence_band_top_eV": null, "formation_energy_with_fermi_level_in_mid_gap_eV": null}, "structure": {"cell": {"a": 7.199, "c": 6.981}, "sites": [["Ba", "3a", 0, 0, 0], ["Si", "3b", 0, 0, 0.5], ["F", "18h", 0.1099, 0.8901, 0.643]], "relaxed_in": "r²SCAN", "starting_structure": "a measured one from the Crystallography Open Database"}, "ground_state": {"method": "r²SCAN", "program": "our DFT code", "energy_above_hull_meV_per_atom": 0, "magnetic_order": "none"}, "notes_on_the_results": {"notes": ["The band edges are HSE06's, by our DFT code, 10.2 eV apart. Aligned by the mean electrostatic potential, HSE06's valence-band top lies 1.15 eV below r²SCAN's, and its conduction-band bottom 0.25 eV above r²SCAN's, whose gap is 8.77 eV with the supercell's settings. Unless it is said below, a deep level stays put while those edges move, so its depth changes by that edge's shift.", "The defect's levels aren't settled, since at a charge of +1, 0 and −1 a run didn't finish or didn't settle.", "The study goes on without counting those runs of the defect, so none of the numbers below is settled. That leaves no calculated state at a charge of 0, though one there may be stable. It may lie far lower, so any formation energy below may be far too high, and any charge beyond those that were calculated is a guess. As the Fermi level rises through the gap, the defect's charge goes from +2 to +1, then −1, then −3, then −4. (+2/+1) lies 1.17 eV above the valence-band top and 8.99 eV below the conduction-band bottom. (+1/−1) isn't settled: at a charge of 0, a state that holds its hole may be missing. Whatever that state's energy, the charges +1 and −1 cross 2.15 eV above the valence-band top and 8.01 eV below the conduction-band bottom, so the acceptor level is at least that deep. The charge of +1 may not be stable at all, since the state at a charge of 0 may lie lower. (−1/−3) isn't settled: it comes out 3.32 eV above the valence-band top and 6.85 eV below the conduction-band bottom, but would move towards the trapped hole's level by as much as that one is too deep, divided by its change of charge. The crossing (−1/−4) doesn't depend on that, and lies 4.11 eV above the valence-band top. (−3/−4) lies 5.70 eV above the valence-band top and 4.46 eV below the conduction-band bottom: its hole traps itself on a pair of F that were 3.10 Å apart. That comes from the closed shell's own orbital, counted from the band edge, which avoids the self-interaction that spreads such a carrier. This level moves with that edge, so HSE06's shift is no part of its depth.", "At a charge of −4, its 6 nearest F (at first 1.69 Å away) move about 0.5 Å outwards. At a charge of −1, with three unpaired electrons and 98% of the atoms' spin on six F, its 6 nearest F (at first 1.69 Å away) move by up to 0.2 Å outwards. At a charge of +1, with one unpaired electron and 98% of the atoms' spin on two F, one F atom nearby moves 1.7 Å, and then has 1 F at 1.45 Å, while 2 other F atoms move 1.0 to 1.4 Å, and 4 atoms have between them formed 2 F–F bonds of 1.45 Å. At a charge of +2, one F atom nearby moves 1.7 Å, and then has 1 F at 1.47 Å, while 2 other F atoms move 1.0 to 1.4 Å, and 6 atoms have between them formed 3 F–F bonds of 1.44 to 1.48 Å. At a charge of −3 the defect has the trapped hole. It is shared by two F, which close from 3.10 to 2.02 Å and hold 48% of its orbital each.", "Formation energy, not settled: −0.01 eV with the Fermi level in mid-gap (3.13 eV at the valence-band top and −19.72 eV at the conduction-band bottom), under the conditions of growth that favour the defect most, with a chemical potential, counted from the element at 0 K, of −13.81 eV for Si, in equilibrium with F₂ gas at 1000 K and 1 bar and solid BaF₂ from the Materials Project. Under the conditions that favour it least, it costs 13.81 eV more. Where the energy is below zero, the defect would form until it had moved the Fermi level.", "At a charge of −3 the defect can capture an electron from the conduction-band bottom, which frees 4.46 eV. Its luminescence isn't settled, since its levels aren't, so these numbers are only for information. The atoms then move, by 4.8 amu^½ Å in mass-weighted distance, and give 2.55 eV to phonons, so the emission peaks at 1.91 eV. Of that relaxation, 0.58 eV is the correction for the cell's size, mostly for the ions' polarisation beyond it. The motion and its forces are only those within the cell. By the forces that set off that motion, the phonons' mean energy is 51 meV, and so the Huang–Rhys factor is 50. That makes the band 0.85 eV wide at half its height in the cold, and 0.98 eV at 300 K. The two states' parabolas cross 0.36 eV up, which is the classical barrier to capture without light. Any error in HSE06's gap passes into these energies.", "At a charge of +1, 0 and −1 at least one starting structure didn't settle, or rearranged the whole cell, and is left out. At a charge of −2 or above, the vacancy's holes can bond the anions around it in many ways. So further starting structures brought those anions together, or moved one towards the empty site. The most promising new structures, if any, were also relaxed in r²SCAN, and count where it finds them clearly lower. A still lower one isn't ruled out."]}, "run_times": {"this_property": ["Our DFT code, r²SCAN single point (8 atoms, 100 k-points): 5 s on 4 vCPUs (AMD EPYC).", "Our DFT code, HSE06 single point (8 atoms, 54 k-points): 10 s on 16 vCPUs (AMD EPYC).", "Our DFT code, r²SCAN single point with band energies (8 atoms, 160 k-points, bands at 4 k-points): 6 s on 4 vCPUs (AMD EPYC).", "Our DFT code, r²SCAN DFPT Γ-point phonons, permittivity and Born charges with their ground state (8 atoms, 100 k-points, further k-points of its own for the field's response): 11 s on 16 vCPUs (AMD EPYC).", "pydefect, finite-size charge corrections, 39 runs: 2 to 5 s each on 4 vCPUs (AMD EPYC), summing to 94 s.", "Its runs, timed or not, include those on the perfect crystal, and any on an element, but not those behind its hull of competing phases."]}}